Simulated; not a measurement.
{"formula": "Zr3GaN", "space_group": "Cmcm", "property": "Bader charges", "method": {"name": "r²SCAN, with Bader's analysis of the density", "program": "our DFT code", "known_error": "In our tests on over 100 crystals, our DFT code's and VASP's mean charges of an element differed by 0.01 e in the median, and by about 0.3 e at most, in perchlorates, where our DFT code's match a calculation with all the electrons."}, "notes": ["Sites are numbered by element in the order of the structure's list, and are given only where an element's atoms differ by 0.05 e or more.", "A Bader charge is not an oxidation state: in a salt it's usually smaller, and in an alloy it also counts how the atoms share the space.", "Our own script averages the atoms' charges, and gives any maximum of the density on a bond between two like atoms of a non-metal or metalloid to those atoms.", "Electrons between the atoms, as in an electride, count as an atom's unless the density has a maximum there."], "values": {"mean_charges_e": {"Zr": 1.25, "Ga": -1.77, "N": -1.97}, "charges_of_unlike_sites_e": {"Zr1": 1.15, "Zr2": 1.3}, "mean_basin_volumes_Å3": {"Zr": 16.1, "Ga": 24.8, "N": 12.6}}, "structure": {"cell": {"a": 3.399, "b": 11.408, "c": 8.849}, "sites": [["Zr", "4c", 0, 0.0509, 0.25], ["Zr", "8f", 0, 0.3729, 0.0471], ["Ga", "4c", 0, 0.7472, 0.25], ["N", "4a", 0, 0, 0]], "relaxed_in": "r²SCAN", "starting_structure": "a calculated one, made by putting other elements into a structure from the Materials Project or the Crystallography Open Database and relaxing it with the learned potential PET-OMat"}, "ground_state": {"method": "r²SCAN", "program": "our DFT code", "energy_above_hull_meV_per_atom": 0, "magnetic_order": "none"}, "run_times": {"this_property": ["Our DFT code, r²SCAN single point with Bader charges (10 atoms, 576 k-points): 30 s on 4 vCPUs (AMD EPYC)."]}}